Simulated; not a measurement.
{"formula": "CoPt4Cu2", "space_group": "Cmmm", "property": "plasma frequency and Fermi velocity", "method": {"name": "r²SCAN", "program": "The DFT code and BoltzTraP2 26.3.1", "known_error": "In our tests on 28 metals, its plasma frequencies missed the measured ones by 13% in the median and were mostly too high, most of all in the magnets Fe and FeSn, at 1.7 and 2.6 times the measured."}, "notes": ["BoltzTraP2 interpolated the bands from 2448 irreducible k-points. The sums over the Fermi surface are at 300 K, without spin–orbit coupling. The plasma frequency is Drude's, unscreened. All electrons are taken to have one mean free path λ, which isn't calculated. Correlations that make electrons heavier are left out.", "These are the figures of the magnetic order that is given, and can change much with that order.", "The remaining notes are on the crystal's structure and ground state.", "r²SCAN puts the magnetic metals Cr, Fe and Co too low in energy beside many of their compounds, so one that has been made can seem unstable, most of all where that element is among its competing phases.", "r²SCAN can give a metal moments that are too large, or that the real one lacks, and can choose the wrong order."], "structure": {"cell": {"a": 3.943, "b": 18.302, "c": 2.681}, "sites": [["Co", "2a", 0, 0, 0], ["Pt", "4i", 0, 0.1535, 0], ["Pt", "4j", 0, 0.4281, 0.5], ["Cu", "4j", 0, 0.2859, 0.5]], "relaxed_in": "r²SCAN", "starting_structure": "a calculated one from the Alexandria database"}, "values": {"plasma_frequency_eV": 5.05, "rms_fermi_velocity_1e5_m_per_s": 4.4, "resistivity_times_mean_free_path_1e-16_ohm_m2": 10.0, "lowest_plasma_frequency_eV": 3.75, "highest_plasma_frequency_eV": 6.71, "resistivity_times_mean_free_path_along_best_axis_1e-16_ohm_m2": 5.91, "resistivity_times_mean_free_path_along_worst_axis_1e-16_ohm_m2": 18.9, "spin_polarisation_of_current_percent": 19}, "ground_state": {"method": "r²SCAN", "program": "dft", "energy_above_hull_meV_per_atom": 92, "magnetic_order": "ferromagnetic"}, "notes_on_the_results": {"notes": ["The plasma frequency is 6.71 eV along c, 4.16 along a and 3.75 along b, with a root mean square of 5.05.", "The resistivity times λ is 5.91 × 10⁻¹⁶ Ω m² along c, 13.0 along a and 18.9 along b, with a harmonic mean of 10.0.", "The mean plasma frequency is 3.89 eV for the majority spin and 3.22 eV for the minority spin, which add in squares. In these sums the two spins have 0.23 and 0.47 states per eV and atom, with root-mean-square velocities of 5.94 and 3.42 × 10⁵ m/s. With one relaxation time, the current's spin polarisation is 19%, in favour of the majority spin."]}, "run_times": {"this_property": ["r²SCAN single point with band energies, 12 runs (7 atoms, 896 k-points, spin-polarised): from 17 s (bands at 320 k-points) to 52 s (bands at 489 k-points) on 16 vCPUs, summing to 6.1 min.", "BoltzTraP2, band interpolation and Boltzmann transport, 4 runs (7 atoms, 22 bands): from 16 s (146 irreducible k-points) to 67 s (2,448 irreducible k-points) on 4 vCPUs (AMD EPYC), summing to 2.1 min.", "Together these used 1.8 vCPU-hours."]}}